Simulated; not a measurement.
{"formula": "BaAgAs", "space_group": "P-6m2", "property": "Pockels effect", "method": {"name": "r²SCAN perturbation theory for χ⁽²⁾, the Raman tensors and the Born charges, and r²SCAN+rVV10 finite displacements for the vibrations at Γ, in a clamped cell at 0 K and at low optical frequency", "program": "The DFT code, with our own scripts for combining those by Veithen, Gonze and Ghosez's formula", "known_error": "The error of these figures isn't known, since our tests against measurement counted no such run."}, "caution": "Some of these results are doubtful; see the notes after them.", "structure": {"cell": {"a": 4.594, "c": 13.46}, "sites": [["Ba", "1a", 0, 0, 0], ["Ba", "2g", 0, 0, 0.3342], ["Ag", "1d", "1/3", "2/3", 0.5], ["Ag", "2i", "2/3", "1/3", 0.1669], ["As", "1f", "2/3", "1/3", 0.5], ["As", "2h", "1/3", "2/3", 0.1696]], "relaxed_in": "r²SCAN+rVV10", "starting_structure": "a calculated one from the Alexandria database"}, "values": {"largest_r_pm_per_V": null, "largest_n3r_pm_per_V": null, "largest_n3r_over_the_permittivity_along_the_field_pm_per_V": null}, "ground_state": {"method": "r²SCAN+rVV10", "program": "dft", "energy_above_hull_meV_per_atom": 9, "magnetic_order": "none"}, "notes_on_the_results": {"notes": ["This run failed a check, so its figures are only in these notes, as calculated, and aren't given as values. In r²SCAN+rVV10 the gap is only 0.20 eV, under our limit of 0.3 eV, below which a response of third order may be far off. In r²SCAN+rVV10 the least direct gap is only 0.37 eV, under our limit of 0.7 eV, below which a response of third order depends strongly on the gap, and may not be converged.", "The electrons' response keeps r²SCAN's own gap, which is about 0.2 eV on its k-mesh, though a mesh can miss the band edges. The cell is clamped, as above its acoustic resonances, so the part that a piezoelectric strain adds is left out.", "r in pm/V, with its electrons' and its ions' parts in brackets, and x along a and z along c: r₂₂ = +1.18 (+1.65, −0.47), and symmetry gives the rest.", "The largest coefficient for any polarisation of the light and direction of the field is 1.18 pm/V, for light polarised along a and a field at θ = 90° from z and φ = 90° from x. The clamped permittivity along that field is 22.1.", "Of that coefficient, taken as positive, the electrons give +1.65 pm/V and the ions −0.47. The ions' largest parts come from the vibrations at 162 cm⁻¹ (−0.75 pm/V, with its kinetic energy 66% on As and 33% on Ag) and 167 cm⁻¹ (+0.12 pm/V, with 69% on As and 31% on Ag).", "The electrons' refractive index n at low frequency is 3.854 for light polarised across c and 2.870 along it. A field E changes the refractive index n by −n³rE/2.", "The product n³r reaches 67.5 pm/V, for about the same light and field as r.", "The ratio of n³r to the clamped permittivity along the field reaches 3.05 pm/V, for about the same light and field as r.", "The remaining notes are on the crystal's structure and ground state.", "The crystal lies 9 meV per atom above another structure of this formula, a measured one (COD 7209304) in space group P6_3/mmc.", "In r²SCAN+rVV10, a gap as narrow as this crystal's is often half the real one, or less."]}, "run_times": {"this_property": ["r²SCAN DFPT Raman tensors and χ⁽²⁾ with their ground state (9 atoms, 50 k-points, 484-point k-mesh for the density and further k-points of its own for the field's response): 36 min on 16 vCPUs (Intel Xeon).", "r²SCAN+rVV10 finite-difference Γ-point phonons with their ground state (9 atoms, 192 k-points): 2.0 min on 16 vCPUs (Intel Xeon).", "r²SCAN DFPT permittivity and Born charges with their ground state (9 atoms, 192 k-points, 507-point k-mesh for the density and further k-points of its own for the field's response): 1.9 min on 16 vCPUs (Intel Xeon).", "Together these used 11 vCPU-hours."]}}